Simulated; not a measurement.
{"material": "amorphous SiO₂/largely crystalline HfO₂ with an oxide layer of 50% Mg and 50% Ti", "family": "dipole layers between amorphous silica and largely crystalline hafnia", "design": {"dopant": "Mg", "codopant": "Ti", "share": 50}, "added_cations_1e14_per_cm2": {"Mg": 3.63, "Ti": 3.63}, "method": "Learned potentials made this structure. NEP89 quenched the two films, and PET-MAD relaxed them, and then, with every mass set to 25 u, melted the middle of the stack at 5000 K, held it at 3200 K for 4.5 ps, cooled it to 1400 K in 9 ps and then to 100 K, and relaxed it. r²SCAN at 500 eV (PAW, Γ point, dipole correction) then relaxed it for up to 12 steps, towards 0.12 eV/Å. Atoms tagged 0 stayed where the potentials put them, and those tagged 2 moved as one body. The undoped stacks' and crystalline oxides' values were calculated beforehand in the DFT code, with the same PAW files. A threshold shift is the vacuum step of a blank, which is the same stack with a layer of HfO₂, less this stack's.", "check_against_measurements": "This method missed its check: for six elements, differences between mean shifts were 0.32 V off, where 0.25 was allowed and predicting no change gives 0.44. That supports a large change's direction, and not its size. The other quantities are unchecked. Measured with Ti alone, in other stacks: about +0.25 V for 1 nm of its oxide (Maeng et al., Applied Physics Letters 96, 082905, 2010).", "limits": "There is no silicon channel, gate metal or fixed charge, and the layer was put at the interface by hand. The potentials have no explicit long-range electrostatics. PET-MAD's energies favour large dipoles more than r²SCAN's do, so it probably exaggerates differences between layers. The slab's free faces can set its gap. The melt's height is fixed by an assumed volume for each oxide, which the added thickness mostly repeats.", "note": "This is one small glass. Its step scatters from glass to glass by 0.6 to 1.2 V, depending on the layer, so only the mean of many is a prediction. A state's shares are as the DFT code divides it among the atoms, and another division would give other shares.", "zero_of_the_shifts": "The blank only adds HfO₂ to HfO₂, which should shift nothing, yet its vacuum step lies 0.26 ± 0.05 V from that of the stack with no layer, for an unknown cause. So the zero of these shifts is unsure by about that much, and those from the blank were mostly more negative than the measured ones. This layer's mean shift is negative from the blank and positive from the stack with no layer, so the calculation doesn't show which way it moves a threshold.", "threshold_shift_of_all_cells_V": {"mean": -0.203, "standard_error": 0.084, "cells": 128, "mean_from_the_stack_with_no_layer": 0.062}, "r2SCAN": {"vacuum_step_hafnia_less_silica_eV": -0.749, "slab_gap_eV": 3.316, "highest_filled_state_shares": {"O": 0.95, "Si": 0.0, "Hf": 0.05, "Mg": 0.0, "Ti": 0.0}, "lowest_empty_state_shares": {"O": 0.23, "Si": 0.0, "Hf": 0.04, "Mg": 0.01, "Ti": 0.72}, "threshold_shift_V": -0.947, "largest_force_left_eV_per_angstrom": 0.105, "dopants": {"Mg": {"effective_coordination_number": 4.4, "oxygen_bond_angstrom": 1.983, "share_of_its_oxygens_on_Si": 0.35, "share_of_its_oxygens_on_Hf": 0.65}, "Ti": {"effective_coordination_number": 4.58, "oxygen_bond_angstrom": 1.873, "share_of_its_oxygens_on_Si": 0.11, "share_of_its_oxygens_on_Hf": 0.78}}, "Si_O_Si_bridges": 41, "oxygens_on_one_Si": 14, "O_O_bonds": 0}, "structure_from_the_learned_potentials": {"cell_angstrom": [10.5, 10.5, 28.0], "elements": "O O O O O Si Si O O O O O O O Si O O Si O O O Si Si Si Si O O Si O O O Si O Si O O O O O O O Si O O O Si O Si O O Si Si O O Si O Si O O Si Si O O O Si O Si O O Si O Si O O O O Hf Hf O Hf Hf O O O O O O O O Hf O O Hf Hf O Hf O Hf Hf O O O Hf O Hf Hf O Hf O Hf O O O O Hf O Hf Hf O Hf O Hf O Hf O O O O O O O O O O O O O O O Hf Hf Hf O O O Mg O Ti Mg O Mg O O O O Ti Mg O Ti O Ti O O O", "tags": "00010000110000011110000101110100111110010010011010111110110100111001111021121221221111122221212221111121122211212212122211121112221211222121211211111111111111111111", "positions_angstrom": [[8.595, 2.858, 5.1], [7.49, 2.323, 7.41], [4.572, 2.184, 7.694], [6.723, 6.16, 15.909], [8.938, 7.068, 8.351], [7.246, 3.088, 6.001], [4.482, 1.883, 6.105], [7.182, 4.684, 6.283], [0.741, 2.861, 9.864], [6.106, 2.19, 9.968], [0.291, 10.341, 7.764], [3.583, 8.041, 5.648], [9.866, 8.601, 6.058], [5.073, 6.066, 6.212], [10.054, 2.414, 5.702], [1.408, 7.42, 14.493], [0.805, 9.868, 15.203], [4.709, 1.792, 9.276], [4.297, 0.23, 9.543], [5.875, 2.416, 5.421], [7.478, 7.368, 6.25], [3.532, 6.531, 6.252], [8.811, 2.454, 8.332], [6.697, 9.086, 11.332], [6.568, 6.095, 6.786], [8.966, 3.834, 9.19], [2.237, 8.538, 10.163], [3.795, 4.101, 10.942], [2.935, 6.519, 7.772], [3.5, 5.113, 9.748], [10.207, 0.818, 5.364], [3.209, 9.513, 6.235], [2.496, 3.961, 11.968], [1.015, 9.353, 10.962], [0.782, 9.151, 12.523], [5.699, 1.789, 12.651], [8.977, 1.138, 9.249], [2.65, 5.409, 5.438], [6.499, 6.269, 8.407], [5.161, 4.327, 11.63], [4.184, 0.282, 5.86], [2.167, 3.931, 5.979], [0.853, 5.41, 9.45], [8.343, 9.506, 7.877], [10.048, 2.59, 7.312], [7.681, 6.819, 9.435], [3.581, 2.576, 10.23], [9.527, 10.202, 8.774], [7.915, 5.882, 10.671], [0.786, 3.398, 5.276], [4.438, 7.821, 12.604], [6.737, 1.669, 11.426], [10.138, 9.451, 10.11], [8.11, 2.471, 11.8], [0.484, 8.663, 14.154], [2.064, 4.099, 7.614], [2.985, 9.796, 9.399], [6.992, 0.132, 11.049], [1.741, 9.798, 5.64], [10.33, 4.241, 9.981], [8.673, 8.107, 7.082], [3.147, 9.31, 7.838], [8.54, 0.341, 14.278], [7.368, 8.814, 12.778], [8.057, 9.337, 14.179], [3.262, 2.797, 5.574], [2.335, 5.307, 8.684], [7.266, 8.282, 10.058], [0.772, 4.323, 17.366], [9.402, 3.091, 12.551], [1.925, 0.276, 10.502], [0.245, 10.005, 6.174], [4.066, 2.646, 22.834], [5.238, 2.407, 19.252], [3.195, 6.834, 12.289], [1.624, 2.645, 22.894], [1.215, 9.701, 17.411], [2.774, 4.394, 22.468], [9.274, 7.894, 20.88], [5.352, 7.466, 15.123], [0.185, 6.144, 21.37], [9.314, 9.649, 22.83], [8.06, 2.866, 18.744], [5.276, 7.848, 17.195], [10.359, 0.901, 17.243], [2.848, 6.173, 18.211], [2.772, 2.84, 18.606], [9.314, 2.649, 22.832], [6.872, 2.646, 22.887], [2.772, 0.894, 22.468], [6.553, 0.897, 21.069], [10.476, 6.08, 19.31], [8.02, 4.396, 22.461], [2.84, 5.473, 13.744], [1.624, 9.643, 22.893], [0.187, 2.646, 21.364], [9.276, 0.902, 20.876], [1.841, 6.628, 16.507], [3.794, 0.915, 18.74], [7.613, 0.764, 17.499], [2.715, 8.395, 16.889], [0.846, 2.459, 15.61], [2.773, 7.893, 22.47], [5.189, 9.664, 19.132], [1.629, 2.2, 11.372], [5.435, 6.147, 21.36], [6.549, 4.397, 21.07], [8.02, 7.895, 22.462], [8.063, 6.013, 18.526], [9.115, 1.042, 18.774], [4.026, 0.897, 20.882], [5.596, 6.762, 13.172], [6.873, 6.147, 22.885], [4.066, 9.649, 22.839], [9.379, 7.742, 18.766], [4.024, 7.9, 20.883], [3.794, 7.946, 18.71], [8.023, 0.897, 22.459], [1.302, 0.895, 21.078], [0.188, 9.644, 21.363], [0.21, 7.778, 17.212], [9.474, 4.433, 18.61], [3.648, 6.314, 15.382], [5.436, 2.646, 21.361], [6.864, 4.397, 13.508], [1.27, 5.113, 14.946], [0.057, 2.58, 19.16], [1.3, 4.397, 21.082], [1.626, 6.144, 22.9], [4.069, 6.147, 22.836], [10.04, 4.277, 11.595], [6.874, 9.647, 22.888], [9.377, 8.34, 14.288], [2.579, 9.644, 19.034], [9.271, 4.402, 20.877], [4.022, 4.4, 20.88], [9.314, 6.146, 22.841], [9.287, 3.65, 14.07], [1.301, 7.89, 21.081], [6.351, 9.695, 17.341], [5.435, 9.647, 21.364], [6.373, 2.509, 17.558], [5.099, 0.873, 17.171], [6.551, 7.897, 21.071], [5.093, 8.676, 11.378], [3.907, 4.524, 18.874], [10.295, 9.649, 19.142], [10.496, 3.997, 15.554], [10.189, 0.948, 15.03], [2.363, 0.892, 17.22], [7.61, 4.524, 15.24], [3.976, 3.914, 14.156], [7.759, 8.698, 18.258], [0.131, 1.956, 12.639], [6.876, 9.021, 15.355], [1.31, 2.434, 17.607], [6.616, 5.516, 11.996], [4.27, 8.72, 13.93], [5.608, 3.207, 13.871], [5.227, 6.404, 19.275], [6.374, 6.108, 17.777], [5.648, 4.46, 17.698], [8.946, 4.305, 16.606], [6.389, 2.902, 15.556]]}, "structure_after_r2SCAN": {"cell_angstrom": [10.5, 10.5, 28.0], "elements": "O O O O O Si Si O O O O O O O Si O O Si O O O Si Si Si Si O O Si O O O Si O Si O O O O O O O Si O O O Si O Si O O Si Si O O Si O Si O O Si Si O O O Si O Si O O Si O Si O O O O Hf Hf O Hf Hf O O O O O O O O Hf O O Hf Hf O Hf O Hf Hf O O O Hf O Hf Hf O Hf O Hf O O O O Hf O Hf Hf O Hf O Hf O Hf O O O O O O O O O O O O O O O Hf Hf Hf O O O Mg O Ti Mg O Mg O O O O Ti Mg O Ti O Ti O O O", "tags": "00010000110000011110000101110100111110010010011010111110110100111001111021121221221111122221212221111121122211212212122211121112221211222121211211111111111111111111", "positions_angstrom": [[8.595, 2.858, 5.1], [7.49, 2.323, 7.41], [4.572, 2.184, 7.694], [7.01, 5.747, 15.824], [8.938, 7.068, 8.351], [7.246, 3.088, 6.001], [4.482, 1.883, 6.105], [7.182, 4.684, 6.283], [0.82, 2.879, 9.791], [6.238, 2.048, 9.89], [0.291, 10.341, 7.764], [3.583, 8.041, 5.648], [9.866, 8.601, 6.058], [5.073, 6.066, 6.212], [10.054, 2.414, 5.702], [1.67, 7.031, 14.268], [1.117, 9.438, 15.148], [4.812, 1.696, 9.237], [4.4, 0.137, 9.522], [5.875, 2.416, 5.421], [7.478, 7.368, 6.25], [3.532, 6.531, 6.252], [8.811, 2.454, 8.332], [6.84, 8.997, 11.346], [6.568, 6.095, 6.786], [8.997, 3.821, 9.189], [2.321, 8.442, 10.112], [3.913, 4.042, 10.855], [2.935, 6.519, 7.772], [3.533, 5.046, 9.682], [10.207, 0.818, 5.364], [3.209, 9.513, 6.235], [2.607, 3.892, 11.877], [1.08, 9.242, 10.88], [0.967, 8.96, 12.442], [5.776, 1.616, 12.537], [9.001, 1.141, 9.248], [2.65, 5.409, 5.438], [6.499, 6.269, 8.407], [5.312, 4.252, 11.446], [4.184, 0.282, 5.86], [2.167, 3.931, 5.979], [0.867, 5.43, 9.464], [8.343, 9.506, 7.877], [10.048, 2.59, 7.312], [7.713, 6.756, 9.424], [3.7, 2.497, 10.175], [9.527, 10.202, 8.774], [8.045, 5.801, 10.62], [0.786, 3.398, 5.276], [4.675, 7.666, 12.632], [6.858, 1.543, 11.356], [10.172, 9.402, 10.082], [8.22, 2.348, 11.746], [0.758, 8.317, 14.025], [2.064, 4.099, 7.614], [3.07, 9.721, 9.39], [7.189, 0.018, 11.015], [1.741, 9.798, 5.64], [10.366, 4.228, 9.976], [8.673, 8.107, 7.082], [3.147, 9.31, 7.838], [8.836, 0.004, 14.317], [7.62, 8.658, 12.708], [8.343, 9.013, 14.124], [3.262, 2.797, 5.574], [2.335, 5.307, 8.684], [7.293, 8.196, 10.04], [1.031, 3.914, 17.296], [9.548, 2.916, 12.469], [1.959, 0.191, 10.388], [0.245, 10.005, 6.174], [4.422, 2.195, 22.743], [5.572, 1.975, 19.155], [3.47, 6.671, 12.231], [1.98, 2.195, 22.804], [1.574, 9.258, 17.354], [3.13, 3.944, 22.378], [9.63, 7.444, 20.789], [5.614, 7.081, 15.08], [0.541, 5.693, 21.279], [9.67, 9.199, 22.739], [8.391, 2.394, 18.723], [5.64, 7.439, 17.147], [10.681, 0.438, 17.178], [3.179, 5.723, 18.147], [3.107, 2.44, 18.476], [9.67, 2.198, 22.742], [7.228, 2.196, 22.796], [3.129, 0.444, 22.377], [6.91, 0.446, 20.978], [10.805, 5.637, 19.219], [8.376, 3.946, 22.37], [2.948, 5.299, 13.617], [1.98, 9.192, 22.802], [0.543, 2.196, 21.273], [9.632, 0.452, 20.786], [2.146, 6.168, 16.494], [4.138, 0.485, 18.651], [7.963, 0.387, 17.333], [3.04, 7.932, 16.835], [1.092, 2.061, 15.523], [3.129, 7.443, 22.379], [5.54, 9.233, 19.05], [1.762, 2.123, 11.214], [5.791, 5.696, 21.269], [6.905, 3.946, 20.979], [8.376, 7.445, 22.371], [8.408, 5.634, 18.4], [9.426, 0.564, 18.691], [4.382, 0.446, 20.792], [5.894, 6.617, 13.085], [7.229, 5.697, 22.795], [4.422, 9.198, 22.749], [9.726, 7.317, 18.69], [4.381, 7.45, 20.792], [4.15, 7.518, 18.641], [8.379, 0.446, 22.369], [1.658, 0.445, 20.988], [0.545, 9.194, 21.272], [0.528, 7.347, 17.115], [9.771, 3.985, 18.551], [3.901, 5.95, 15.284], [5.792, 2.196, 21.27], [6.94, 4.114, 13.474], [1.483, 4.775, 14.939], [0.394, 2.116, 19.065], [1.656, 3.947, 20.992], [1.982, 5.694, 22.81], [4.425, 5.696, 22.746], [10.096, 4.202, 11.59], [7.23, 9.197, 22.797], [9.65, 7.994, 14.145], [2.949, 9.214, 18.956], [9.627, 3.952, 20.787], [4.378, 3.95, 20.789], [9.67, 5.695, 22.75], [9.475, 3.389, 14.018], [1.658, 7.44, 20.99], [6.718, 9.293, 17.268], [5.791, 9.197, 21.273], [6.717, 2.076, 17.472], [5.438, 0.435, 17.092], [6.907, 7.447, 20.98], [5.234, 8.67, 11.483], [4.259, 4.097, 18.797], [10.707, 9.196, 19.073], [10.733, 3.603, 15.503], [10.448, 0.491, 15.165], [2.678, 0.466, 17.151], [7.857, 4.088, 15.143], [4.075, 3.659, 14.032], [8.185, 8.466, 18.27], [0.272, 1.806, 12.425], [7.205, 8.606, 15.303], [1.631, 2.014, 17.52], [6.814, 5.287, 11.968], [4.506, 8.427, 14.041], [5.696, 2.927, 13.876], [5.558, 5.958, 19.184], [6.704, 5.671, 17.679], [6.007, 4.028, 17.632], [9.164, 3.777, 16.564], [6.563, 2.526, 15.49]]}, "run_times": ["melt and quench of 2 cells with the learned potential PET-MAD, 64 runs (164 atoms): 3,174 to 5,339 s each on 4 vCPUs (AMD EPYC, Intel Xeon).", "r²SCAN relaxation, 128 runs (164 atoms): 105 to 850 s each on 16 vCPUs (AMD EPYC, Intel Xeon).", "HSE06 single point, 4 runs (164 atoms): 424 to 1,184 s each on 16 vCPUs (AMD EPYC, Intel Xeon)."]}